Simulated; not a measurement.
{"formula": "WSeS", "space_group": "P-3m1", "property": "point defect", "of": {"defect": "F on Se's site"}, "method": {"name": "HSE06 supercell at one k-point, with the atoms held where r²SCAN+rVV10 left them after a search in PBEsol, and corrected for its size", "program": "VASP 6.6.1, with our DFT code for the band gap and the permittivities, and pydefect 0.10.1 for the correction", "known_error": "Twenty donors' levels were 0.13 eV from measured ones on average, but the eight deeper than 0.1 eV were 0.3 off and the worst 1.2."}, "notes": ["Charges from +1 to −1 were calculated, in a supercell of 54 atoms whose images lie 9.7 Å apart. There, at one mean-value k-point, away from Γ, VASP relaxed eight defect structures with PBEsol, and then, with r²SCAN+rVV10, the best at each charge that the defect held. A relaxation stops, often at its first step in the second functional, once it is predicted to gain under 4 meV more in the first or 8 meV in the second, and that gain is counted. One that runs out of steps may have up to 50 meV left. The size correction (after Kumagai and Oba) uses a static permittivity of 5.9 to 14.1 by axis.", "Only the nearest neighbours are listed, so longer bonds may be left out."], "caution": "The crystal's structure or ground state is in some doubt; see the notes after the results.", "structure": {"cell": {"a": 3.234, "c": 12.83}, "sites": [["W", "2d", "1/3", "2/3", 0.2402], ["Se", "2d", "1/3", "2/3", 0.6274], ["S", "2d", "1/3", "2/3", 0.879]], "relaxed_in": "r²SCAN+rVV10", "starting_structure": "a calculated one from the Materials Project"}, "values": {"host_band_gap_eV": 1.39, "stable_charges": [1, 0], "transition_levels": [{"charges": "+1/0", "above_valence_band_eV": 0.5, "below_conduction_band_eV": 0.89}]}, "ground_state": {"method": "r²SCAN+rVV10", "program": "our DFT code", "energy_above_hull_meV_per_atom": 11, "magnetic_order": "none"}, "notes_on_the_results": {"notes": ["VASP then ran HSE06 on three of the defect's structures and on the perfect cell, with the atoms held. Those are the states that were stable in r²SCAN or might become so, and the hybrid hasn't tested any other charge. The valence-band top is the perfect cell's highest level, moved by r²SCAN's step from its k-point to the true top, and the gap of 1.4 eV is HSE06's by our DFT code. These values leave out spin–orbit coupling, which narrows the ground state's gap by 0.05 eV.", "As the Fermi level rises through the gap, the defect's charge goes from +1 to 0. (+1/0) lies 0.50 eV above the valence-band top and 0.89 eV below the conduction-band bottom. No negative state was found to be stable in the gap (though the crossing (0/−1) lies only 0.04 eV inside the conduction band).", "Counting from the valence-band top, the study from r²SCAN+rVV10's energies, in the same gap, has (+1/0) at 0.54 eV; (0/−1) at 1.29 eV.", "At a charge of +1, it has 3 W at 2.22 Å, where Se had 3 W at 2.52 Å, and lies 0.5 Å off the site. At a charge of 0, with one unpaired electron and 75% of the atoms' spin on one W, it has 2 W at 2.15 Å, where Se had 3 W at 2.52 Å (of which 1 W is now 2.74 Å away), and lies 0.5 Å off the site.", "The remaining notes are on the crystal's structure and ground state.", "Only estimates put some other structures of this formula higher, so one may still be lower. They rest on stored DFT results in VASP's r²SCAN+rVV10, shifted by a fit to the scale of our DFT code's r²SCAN+rVV10. Only the shift depends on structures that a learned potential relaxed.", "At its size, the gap in r²SCAN+rVV10 is typically 20 to 40% too narrow, by our tests, and can be under half the real one."]}, "run_times": {"this_property": ["Our DFT code, r²SCAN single point, 2 runs (6 atoms): 6 s (98 k-points) and 8 s (432 k-points) on 4 vCPUs (AMD EPYC).", "Our DFT code, r²SCAN single point with band energies, 4 runs (6 atoms): from 5 s (225 k-points, bands at 4 k-points) to 11 s (98 k-points, bands at 96 k-points) on 4 vCPUs (AMD EPYC), summing to 30 s.", "Our DFT code, HSE06 single point with band energies (6 atoms, 225 k-points, bands at 4 k-points): 71 s on 16 vCPUs (Intel Xeon).", "Our DFT code, r²SCAN DFPT Γ-point phonons, permittivity and Born charges with their ground state (6 atoms, 225 k-points, further k-points of its own for the field's response): 32 s on 4 vCPUs (AMD EPYC 9R45).", "pydefect, finite-size charge corrections, 9 runs: 2 to 3 s each on 4 vCPUs (AMD EPYC), summing to 21 s.", "Its runs, timed or not, include those on the perfect crystal, and the semilocal search for the defect's structures."]}}